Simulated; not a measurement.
{"formula": "Ag3CdCl8", "space_group": "C2/m", "property": "band gap", "method": {"name": "HSE06, without phonons or spin–orbit coupling", "program": "dft", "known_error": "We have no test on such magnets, and in our tests on 44 magnetic insulators of 3d metals HSE06 missed the measured gap by 0.7 eV on average."}, "notes": ["Whether the gap is direct is judged in the zone of the magnetic cell, which is twice as large as the crystal's primitive cell and folds its bands.", "The remaining notes are on the crystal's structure and ground state.", "Without a U, r²SCAN+rVV10 can turn an insulating oxide or halide with moments into a metal.", "r²SCAN+rVV10 can give a metal moments that are too large, or that the real one lacks, and can choose the wrong order."], "values": {"band_gap_eV": 0.84, "gap_type": "indirect", "least_direct_gap_eV": 1.11, "sizes_of_the_largest_moments_within_atomic_spheres_μB": {"Ag": 0.42, "Cl": 0.26}}, "structure": {"cell": {"a": 12.857, "b": 7.275, "c": 6.889, "beta": 117.01}, "sites": [["Ag", "2a", 0, 0, 0], ["Ag", "4f", 0.25, 0.25, 0.5], ["Cd", "2b", 0, 0.5, 0], ["Cl", "4i", 0.2647, 0, 0.2726], ["Cl", "4i", 0.2602, 0, 0.7605], ["Cl", "8j", -0.0072, 0.2374, 0.2451]], "relaxed_in": "r²SCAN+rVV10", "starting_structure": "a calculated one from the Alexandria database"}, "ground_state": {"method": "r²SCAN+rVV10", "program": "dft", "energy_above_hull_meV_per_atom": 18, "band_gap_eV": 0.0, "magnetic_order": "antiferromagnetic"}, "notes_on_the_results": {"notes": ["The structure was relaxed as a metal's, since r²SCAN+rVV10 leaves it no gap."]}, "run_times": {"this_property": ["HSE06 single point with band energies, 3 runs (24 atoms, 30 k-points, spin-polarised): from 1.9 min (bands at 7 k-points) to 2.0 min (bands at 6 k-points) on 32 vCPUs (Intel Xeon), summing to 6.0 min.", "PBEsol+U single point, 2 runs (24 atoms, 9 k-points, spin-polarised): 10 to 20 s each on 4 vCPUs (Intel Xeon).", "PBEsol+U search for the lowest filling of the orbitals (24 atoms, 9 k-points, spin-polarised, light settings): 15 s on 4 vCPUs (Intel Xeon).", "Together these used 3.3 vCPU-hours."]}}